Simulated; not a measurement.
{"formula": "MgMnVF6", "space_group": "P4_2nm", "property": "band gap", "method": {"name": "HSE06, without phonons or spin–orbit coupling", "program": "dft", "known_error": "In our tests on 44 magnetic insulators of 3d metals, HSE06 missed the measured gap, mostly an edge of absorption, by 0.7 eV on average, and was usually too wide."}, "notes": ["The least direct gap is taken within one spin.", "Excitations within a partly filled d shell can absorb light far below this gap.", "The remaining notes are on the crystal's structure and ground state.", "r²SCAN+U can choose the wrong magnetic order, or give one to a crystal that really has none."], "structure": {"cell": {"a": 4.783, "c": 9.566}, "sites": [["Mg", "2a", 0, 0, 0], ["Mn", "2a", 0, 0, 0.3334], ["V", "2a", 0, 0, 0.6658], ["F", "4c", 0.1897, 0.1897, 0.8395], ["F", "4c", 0.1932, 0.1932, 0.1576], ["F", "4c", 0.2057, 0.2057, 0.5018]], "relaxed_in": "r²SCAN+U (U = 1.7 eV on Mn and 1 eV on V)", "starting_structure": "a calculated one from the Alexandria database"}, "values": {"band_gap_eV": 3.4, "gap_type": "between opposite spins", "valence_top_at": "Γ", "conduction_bottom_at": "Γ", "least_direct_gap_eV": 3.55, "least_direct_gap_at": "Γ", "sizes_of_the_largest_moments_within_atomic_spheres_μB": {"Mn": 4.26, "V": 2.28}}, "ground_state": {"method": "r²SCAN+U", "program": "dft", "energy_above_hull_meV_per_atom": 5, "band_gap_eV": 2.36, "magnetic_order": "ferrimagnetic"}, "notes_on_the_results": {"notes": ["The valence top is in the minority spin, and the conduction bottom in the other."]}, "run_times": {"this_property": ["HSE06 single point with band energies (18 atoms, 75 k-points, bands at 5 k-points, spin-polarised): 91 s on 16 vCPUs (AMD EPYC)."]}}